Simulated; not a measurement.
{"material": "amorphous SiO₂/largely crystalline HfO₂ with an oxide layer of 50% Ca and 50% La", "family": "dipole layers between amorphous silica and largely crystalline hafnia", "design": {"dopant": "Ca", "codopant": "La", "share": 50}, "added_cations_1e14_per_cm2": {"Ca": 3.63, "La": 3.63}, "method": "Learned potentials made this structure. NEP89 quenched the two films, and PET-MAD relaxed them, and then, with every mass set to 25 u, melted the middle of the stack at 5000 K, held it at 3200 K for 4.5 ps, cooled it to 1400 K in 9 ps and then to 100 K, and relaxed it. r²SCAN at 500 eV (PAW, Γ point, dipole correction) then relaxed it for up to 12 steps, towards 0.12 eV/Å. Atoms tagged 0 stayed where the potentials put them, and those tagged 2 moved as one body. The undoped stacks' and crystalline oxides' values were calculated beforehand in the DFT code, with the same PAW files. A threshold shift is the vacuum step of a blank, which is the same stack with a layer of HfO₂, less this stack's.", "check_against_measurements": "This method missed its check: for six elements, differences between mean shifts were 0.32 V off, where 0.25 was allowed and predicting no change gives 0.44. That supports a large change's direction, and not its size. The other quantities are unchecked. No measured shift was compared for Ca.", "limits": "There is no silicon channel, gate metal or fixed charge, and the layer was put at the interface by hand. The potentials have no explicit long-range electrostatics. PET-MAD's energies favour large dipoles more than r²SCAN's do, so it probably exaggerates differences between layers. The slab's free faces can set its gap. The melt's height is fixed by an assumed volume for each oxide, which the added thickness mostly repeats.", "note": "This is one small glass. Its step scatters from glass to glass by 0.6 to 1.2 V, depending on the layer, so only the mean of many is a prediction. A state's shares are as the DFT code divides it among the atoms, and another division would give other shares.", "zero_of_the_shifts": "The blank only adds HfO₂ to HfO₂, which should shift nothing, yet its vacuum step lies 0.26 ± 0.05 V from that of the stack with no layer, for an unknown cause. So the zero of these shifts is unsure by about that much, and those from the blank were mostly more negative than the measured ones.", "threshold_shift_of_all_cells_V": {"mean": -0.722, "standard_error": 0.076, "cells": 127, "mean_from_the_stack_with_no_layer": -0.454}, "r2SCAN": {"vacuum_step_hafnia_less_silica_eV": -0.551, "slab_gap_eV": 4.302, "highest_filled_state_shares": {"O": 0.93, "Si": 0.01, "Hf": 0.02, "La": 0.03, "Ca": 0.0}, "lowest_empty_state_shares": {"O": 0.3, "Si": 0.05, "Hf": 0.01, "La": 0.63, "Ca": 0.01}, "threshold_shift_V": 0.004, "largest_force_left_eV_per_angstrom": 0.113, "dopants": {"Ca": {"effective_coordination_number": 4.98, "oxygen_bond_angstrom": 2.347, "share_of_its_oxygens_on_Si": 0.53, "share_of_its_oxygens_on_Hf": 0.53}, "La": {"effective_coordination_number": 5.13, "oxygen_bond_angstrom": 2.413, "share_of_its_oxygens_on_Si": 0.56, "share_of_its_oxygens_on_Hf": 0.44}}, "Si_O_Si_bridges": 41, "oxygens_on_one_Si": 14, "O_O_bonds": 0}, "structure_from_the_learned_potentials": {"cell_angstrom": [10.5, 10.5, 29.0], "elements": "O O Si Si O O O O O Si O O O Si Si Si O O Si O Si O O Si O Si O Si O O O O O O O Si Si O Si O Si Si Si O O O Si Si O Si O O O O Si O O Si O O O O O O Si O O O O O Si O Hf O O O O Hf Hf Hf O O O O O Hf O Hf O Hf O O O O Hf Hf O O Hf O O O Hf Hf Hf O O O O Hf O O Hf O O Hf Hf O O O O O O O O Hf O Hf O O O O Hf O O O Hf Hf O Hf O O Hf O La Ca O La Ca O O O O La O O La O O O Ca Ca", "tags": "010111000101001111101011001110110110000000100001010000011011101101010011221212221111212121112222121211121222112221121122122111121112122122211212111111111111111111", "positions_angstrom": [[4.548, 9.423, 6.231], [9.86, 3.485, 9.299], [1.286, 8.733, 8.84], [0.611, 2.504, 9.739], [7.602, 3.162, 13.712], [3.612, 0.506, 10.358], [8.358, 1.677, 8.401], [8.595, 7.397, 7.694], [8.01, 4.345, 7.506], [4.15, 6.684, 10.166], [7.079, 8.586, 5.741], [0.332, 1.37, 10.833], [4.397, 6.359, 8.618], [4.321, 5.8, 7.121], [9.034, 8.667, 16.394], [3.091, 9.575, 10.917], [8.952, 8.73, 10.06], [6.774, 3.647, 16.201], [9.607, 5.994, 11.577], [0.946, 1.65, 8.383], [9.351, 7.43, 9.147], [2.76, 8.645, 8.152], [5.982, 1.323, 9.651], [6.333, 3.469, 14.681], [8.089, 6.135, 5.515], [7.242, 4.876, 6.162], [7.275, 8.836, 12.237], [4.391, 1.788, 9.734], [1.212, 0.706, 13.359], [6.336, 0.711, 5.259], [4.059, 8.307, 10.427], [2.836, 5.905, 10.66], [6.229, 2.314, 7.298], [7.744, 7.606, 16.258], [2.707, 4.287, 12.82], [0.662, 1.818, 6.772], [0.393, 9.435, 6.165], [3.767, 2.085, 8.233], [6.037, 2.273, 5.701], [2.039, 2.406, 6.196], [8.977, 3.139, 7.97], [6.831, 1.205, 8.299], [10.473, 1.006, 12.379], [0.237, 0.528, 5.866], [6.647, 10.227, 7.678], [4.456, 2.57, 5.56], [3.451, 2.866, 6.815], [8.766, 8.849, 11.732], [1.895, 8.942, 5.723], [2.022, 4.715, 11.419], [9.952, 2.892, 6.687], [6.951, 3.549, 5.189], [3.434, 4.455, 7.098], [9.718, 8.455, 5.572], [8.378, 7.651, 6.107], [4.485, 3.018, 10.763], [1.754, 3.484, 10.354], [3.227, 8.516, 6.578], [9.542, 10.178, 12.286], [0.577, 5.39, 11.717], [9.825, 2.427, 12.874], [3.613, 6.975, 6.251], [9.478, 7.961, 17.858], [5.39, 6.254, 11.118], [6.135, 9.835, 6.18], [8.966, 6.132, 10.07], [0.512, 7.299, 9.016], [9.581, 7.473, 12.25], [0.296, 9.447, 7.778], [5.799, 5.492, 6.555], [9.131, 3.743, 13.498], [1.596, 9.34, 10.302], [1.376, 0.1, 22.281], [5.211, 8.854, 21.802], [6.077, 0.19, 16.519], [0.007, 0.104, 23.754], [1.156, 7.069, 20.079], [9.213, 1.85, 23.381], [1.375, 7.1, 22.28], [9.213, 8.848, 23.384], [4.276, 7.632, 14.466], [1.04, 1.52, 18.134], [1.281, 8.902, 18.18], [6.064, 2.044, 18.1], [5.256, 7.103, 23.76], [7.691, 7.023, 18.572], [8.068, 0.1, 23.81], [4.854, 5.418, 19.602], [2.488, 1.85, 21.998], [10.363, 5.463, 19.671], [3.394, 0.195, 15.505], [3.799, 0.056, 20.047], [0.008, 7.103, 23.755], [8.067, 3.601, 23.808], [3.96, 8.849, 23.385], [6.624, 7.1, 22.286], [6.294, 5.574, 18.137], [10.46, 5.356, 21.797], [2.407, 0.024, 18.576], [7.736, 1.85, 21.998], [2.067, 7.039, 16.067], [1.084, 0.031, 20.196], [7.291, 3.741, 18.163], [1.375, 3.6, 22.281], [5.042, 8.867, 19.709], [8.067, 7.099, 23.811], [5.256, 0.102, 23.759], [7.736, 5.351, 21.997], [8.824, 5.14, 18.337], [4.864, 1.917, 19.745], [7.738, 8.85, 21.998], [5.256, 3.602, 23.76], [3.96, 5.35, 23.386], [1.006, 5.53, 18.017], [3.722, 5.567, 17.748], [3.961, 1.849, 23.387], [7.439, 0.376, 18.192], [6.333, 7.096, 20.182], [10.461, 8.854, 21.798], [5.21, 5.355, 21.803], [3.818, 3.663, 19.769], [0.007, 3.602, 23.753], [2.815, 3.601, 23.808], [3.811, 7.162, 19.788], [5.625, 4.768, 13.975], [10.269, 1.66, 19.608], [6.418, 3.674, 20.07], [6.625, 0.099, 22.287], [6.342, 0.229, 20.06], [8.621, 2.216, 18.538], [0.605, 3.572, 20.023], [2.816, 0.1, 23.809], [2.414, 7.082, 18.136], [10.46, 1.855, 21.796], [2.489, 8.85, 21.994], [3.858, 8.927, 17.94], [9.212, 5.35, 23.383], [6.624, 3.601, 22.286], [5.209, 1.856, 21.802], [4.597, 1.558, 16.271], [9.092, 10.368, 19.47], [2.815, 7.1, 23.808], [10.316, 8.758, 19.646], [2.488, 5.35, 21.996], [5.5, 8.582, 16.14], [10.285, 6.116, 16.089], [3.231, 9.471, 12.501], [6.123, 4.229, 11.732], [5.276, 8.172, 12.504], [10.193, 8.39, 15.327], [8.659, 4.846, 12.284], [3.624, 1.591, 18.066], [3.275, 3.196, 15.831], [1.952, 9.098, 14.538], [9.058, 7.105, 20.087], [8.649, 10.181, 16.715], [3.498, 5.418, 15.078], [6.643, 8.832, 18.369], [5.316, 2.219, 14.427], [9.874, 4.474, 14.675], [2.308, 3.537, 17.993], [2.94, 2.132, 13.671]]}, "structure_after_r2SCAN": {"cell_angstrom": [10.5, 10.5, 29.0], "elements": "O O Si Si O O O O O Si O O O Si Si Si O O Si O Si O O Si O Si O Si O O O O O O O Si Si O Si O Si Si Si O O O Si Si O Si O O O O Si O O Si O O O O O O Si O O O O O Si O Hf O O O O Hf Hf Hf O O O O O Hf O Hf O Hf O O O O Hf Hf O O Hf O O O Hf Hf Hf O O O O Hf O O Hf O O Hf Hf O O O O O O O O Hf O Hf O O O O Hf O O O Hf Hf O Hf O O Hf O La Ca O La Ca O O O O La O O La O O O Ca Ca", "tags": "010111000101001111101011001110110110000000100001010000011011101101010011221212221111212121112222121211121222112221121122122111121112122122211212111111111111111111", "positions_angstrom": [[4.548, 9.423, 6.231], [9.83, 3.473, 9.309], [1.286, 8.733, 8.84], [0.553, 2.459, 9.744], [7.366, 3.045, 13.562], [3.604, 0.432, 10.246], [8.358, 1.677, 8.401], [8.595, 7.397, 7.694], [8.01, 4.345, 7.506], [4.089, 6.646, 10.166], [7.079, 8.586, 5.741], [0.229, 1.311, 10.803], [4.397, 6.359, 8.618], [4.321, 5.8, 7.121], [8.626, 8.553, 16.216], [3.042, 9.573, 10.91], [8.925, 8.687, 10.033], [6.429, 3.411, 16.038], [9.491, 5.915, 11.524], [0.946, 1.65, 8.383], [9.351, 7.401, 9.135], [2.76, 8.645, 8.152], [5.98, 1.372, 9.647], [6.042, 3.226, 14.508], [8.089, 6.135, 5.515], [7.242, 4.876, 6.162], [7.136, 8.791, 12.099], [4.365, 1.754, 9.725], [1.061, 0.646, 13.311], [6.336, 0.711, 5.259], [3.943, 8.251, 10.457], [2.784, 5.829, 10.617], [6.229, 2.314, 7.298], [7.312, 7.537, 16.04], [2.517, 4.224, 12.795], [0.662, 1.818, 6.772], [0.393, 9.435, 6.165], [3.767, 2.085, 8.233], [6.037, 2.273, 5.701], [2.039, 2.406, 6.196], [8.977, 3.139, 7.97], [6.831, 1.205, 8.299], [10.324, 0.927, 12.338], [0.237, 0.528, 5.866], [6.647, 10.227, 7.678], [4.456, 2.57, 5.56], [3.451, 2.866, 6.815], [8.645, 8.772, 11.68], [1.895, 8.942, 5.723], [1.92, 4.682, 11.381], [9.952, 2.892, 6.687], [6.951, 3.549, 5.189], [3.434, 4.455, 7.098], [9.718, 8.455, 5.572], [8.378, 7.651, 6.107], [4.362, 2.929, 10.814], [1.693, 3.428, 10.35], [3.227, 8.516, 6.578], [9.432, 10.08, 12.252], [0.49, 5.394, 11.652], [9.618, 2.314, 12.807], [3.613, 6.975, 6.251], [9.053, 7.785, 17.664], [5.33, 6.242, 11.113], [6.135, 9.835, 6.18], [8.925, 6.079, 9.997], [0.512, 7.299, 9.016], [9.403, 7.374, 12.227], [0.296, 9.447, 7.778], [5.799, 5.492, 6.555], [8.907, 3.614, 13.42], [1.543, 9.35, 10.302], [0.897, -0.066, 22.101], [4.732, 8.689, 21.622], [5.768, 0.042, 16.346], [-0.471, -0.062, 23.574], [0.71, 6.913, 19.903], [8.734, 1.684, 23.202], [0.896, 6.934, 22.1], [8.734, 8.683, 23.204], [3.949, 7.471, 14.285], [0.606, 1.352, 17.944], [0.854, 8.734, 18.0], [5.619, 1.887, 17.929], [4.777, 6.937, 23.58], [7.255, 6.855, 18.392], [7.589, -0.066, 23.63], [4.42, 5.243, 19.428], [2.009, 1.684, 21.818], [9.929, 5.302, 19.487], [3.117, -0.076, 15.502], [3.35, -0.106, 19.872], [-0.47, 6.937, 23.575], [7.589, 3.435, 23.628], [3.481, 8.683, 23.205], [6.146, 6.935, 22.106], [5.86, 5.402, 17.937], [9.982, 5.19, 21.617], [1.977, -0.136, 18.387], [7.257, 1.685, 21.818], [1.725, 6.926, 15.91], [0.648, -0.132, 20.006], [6.869, 3.579, 18.002], [0.896, 3.435, 22.101], [4.611, 8.701, 19.548], [7.588, 6.934, 23.631], [4.777, -0.064, 23.579], [7.258, 5.186, 21.817], [8.385, 4.967, 18.191], [4.408, 1.752, 19.574], [7.26, 8.684, 21.818], [4.778, 3.436, 23.58], [3.481, 5.184, 23.206], [0.587, 5.386, 17.846], [3.288, 5.392, 17.598], [3.482, 1.683, 23.207], [7.041, 0.226, 18.039], [5.89, 6.915, 19.996], [9.982, 8.689, 21.618], [4.731, 5.189, 21.623], [3.365, 3.497, 19.594], [-0.471, 3.436, 23.573], [2.336, 3.435, 23.628], [3.369, 6.98, 19.649], [5.34, 4.528, 13.815], [9.846, 1.498, 19.425], [5.959, 3.516, 19.891], [6.146, -0.066, 22.107], [5.891, 0.07, 19.889], [8.184, 2.055, 18.396], [0.169, 3.409, 19.841], [2.337, -0.066, 23.629], [2.002, 6.929, 18.013], [9.982, 1.689, 21.616], [2.01, 8.685, 21.814], [3.431, 8.733, 17.819], [8.733, 5.184, 23.203], [6.145, 3.435, 22.106], [4.73, 1.69, 21.622], [4.275, 1.417, 16.154], [8.662, 10.207, 19.32], [2.336, 6.934, 23.628], [9.875, 8.598, 19.46], [2.009, 5.185, 21.816], [5.039, 8.481, 16.03], [9.98, 6.061, 15.93], [3.179, 9.586, 12.488], [6.062, 4.188, 11.615], [5.156, 8.155, 12.504], [9.816, 8.294, 15.17], [8.554, 4.727, 12.176], [3.192, 1.438, 17.886], [3.028, 3.01, 15.613], [1.647, 8.977, 14.437], [8.614, 6.954, 19.898], [8.304, 10.067, 16.597], [3.233, 5.284, 14.966], [6.224, 8.673, 18.224], [5.088, 1.937, 14.257], [9.592, 4.352, 14.615], [1.88, 3.369, 17.789], [2.88, 2.001, 13.378]]}, "run_times": ["melt and quench of 2 cells with the learned potential PET-MAD, 64 runs (162 atoms): 2,109 to 5,651 s each on 4 vCPUs (AMD EPYC, Intel Xeon).", "r²SCAN relaxation, 128 runs (162 atoms): 99 to 1,797 s each on 16 vCPUs (AMD EPYC, Intel Xeon).", "HSE06 single point, 4 runs (162 atoms): 420 to 709 s each on 16 vCPUs (AMD EPYC)."]}